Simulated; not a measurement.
{"formula": "DyIr3B2", "space_group": "P6/mmm", "property": "Mössbauer parameters", "of": {"nucleus": "193Ir"}, "method": {"name": "r²SCAN", "program": "our DFT code", "known_error": "These runs use's own PAW data, which differ from the ground state's."}, "notes": ["Spin–orbit coupling is left out, which can move the gradients at and beside Ir. In our tests it moved some heavy elements' by next to nothing, and Bi's in Bi₂Se₃ by over half.", "The remaining notes are on the crystal's structure and ground state.", "Dy is calculated as trivalent, with its 4f electrons held in the core, so their moment and levels are left out. Its PAW file is pslibrary's, regenerated with an added f projector that was set by agreement with VASP.", "The ground state's values with spin–orbit coupling are our DFT code's without it, plus the changes that VASP finds in r²SCAN, since our DFT code can't add it with our PAW files that hold 4f electrons in the core."], "structure": {"cell": {"a": 5.44, "c": 3.119}, "sites": [["Dy", "1a", 0, 0, 0], ["Ir", "3g", 0.5, 0, 0.5], ["B", "2c", "1/3", "2/3", 0]], "relaxed_in": "r²SCAN", "starting_structure": "a calculated one from the Materials Project"}, "values": {"sites": {"Ir": {"isomer_shift_mm_per_s": 0.03, "quadrupole_splitting_mm_per_s": 2.62, "Vzz_1e21_V_per_m2": 16.4, "asymmetry": 0.47, "Vzz_axis": "along c"}}}, "ground_state": {"method": "r²SCAN", "program": "our DFT code", "energy_above_hull_meV_per_atom": 5, "magnetic_order_without_4f_moments": "none"}, "notes_on_the_results": {"notes": ["The parameters are for atoms at rest. Velocities are for the γ ray of 73 keV. The splitting has the sign of eQVzz, for the ground level's tabulated quadrupole moment Q of +751 mb (Stone, IAEA, INDC(NDS)-0833, 2021).", "By Löwdin's projections in our DFT code, Ir's d orbitals hold 7.86 electrons, and dxy + dx²−y² − (dxz + dyz)/2 − dz² is +0.07, with z along the axis of Vzz. These counts move charge from anions to cations, so they compare only between sites with like neighbours, and to about 0.03 electron. A positive imbalance makes Vzz more positive, but uneven p orbitals, which aren't counted, often outweigh it.", "The isomer shift is against Ir metal, from the density at the nucleus by a straight line that is fitted to the measured shifts of 7 sites. So few sites make the known error itself unsure, and five of them are complex ions, which we calculated in salts of our own choice. Any hyperfine field from the 4f moments of Dy is left out."]}, "run_times": {"this_property": ["Our DFT code, r²SCAN single point with electric field gradients (6 atoms, 5,850 k-points): 1.9 min on 4 vCPUs (Intel Xeon).", "Our DFT code, r²SCAN single point with electric field gradients on a coarser k-mesh as a check (6 atoms, 2,880 k-points): 19 s on 4 vCPUs (Intel Xeon).", "Our DFT code, r²SCAN single point (6 atoms, 1,296 k-points): 10 s on 4 vCPUs (AMD EPYC).", "Together these used 9.7 vCPU-minutes."]}}